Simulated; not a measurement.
{"material": "Hf0.25Zr0.75O2 with Si on 3.12% of the cation sites, stress-free", "wanted": "its permittivity, stiffness and piezoelectric constants", "series": ["Fluorite oxides with 1 Si on cation sites, in a cell of 32 formula units, stress-free: the host changes", "Hf0.25Zr0.75O2 with 1 X on cation sites, in a cell of 32 formula units, stress-free: the element X changes", "Hf0.25Zr0.75O2 with n Si on cation sites, in a cell of 32 formula units, stress-free: the number n changes"], "method": "Plane-wave PAW DFT in our DFT code, at 0 K, in a neutral periodic cell of 32 formula units, Zr24Hf7SiO64, with a smooth cutoff centred at 570 eV (510 in HSE06). Structures were searched with the learned potential PET-MAD, and relaxed on the forces of r²SCAN+rVV10. The cations are in one fixed quasi-random arrangement. The search for the tetragonal phase leans against forms in which Hf and Zr lose their eighth bond, so such a form can lie lower. The cell's edges are relaxed and its angles held, but for the monoclinic one. Values in r²SCAN, PBEsol, LDA and HSE06 are each relaxed again in that functional, on its own lattice. Gaps are between the last filled and the first empty level on four k-points that include Γ, after a search for lower electronic states. Optical permittivities and Born charges are by perturbation theory, on k-points that our DFT code refines. The ions' harmonic response, the stiffness and the Berry phases are by finite differences on the k-point (¼, ¼, ¼), and in HSE06 on those four points.", "definitions": "Permittivities are relative and at fixed strain, stiffnesses are at fixed field, and piezoelectric constants are the proper ones. All are those of one domain, with no part from moving walls, hopping defects or a change of phase. Axes 1, 2 and 3 are x, y and z, which lie along or near each cell's a, b and c. In the polar phase a is the long axis, and c points along the polarisation as counted from the fluorite structure. The tetragonal phase has a cell like the fluorite's, and its fourfold axis is that of its largest shift, which is usually a. d33f is along c, with the plane across it clamped. A mean is a third of the trace. The effective polar frequency is that at which one vibration with all the Born charges' strength would give the ions' part of the permittivity. The shifts are means along axis 3, for a field or a strain along it, and linearity is tested only there. Coordinations are Hoppe's effective ones.", "known_errors": ["Mean errors of r²SCAN+rVV10 against measurements at room temperature, with marks that were set beforehand: monoclinic and polar fluorites' static permittivity, 17% on 4 values (mark 25%); bulk yttria-stabilised zirconia's static permittivity, 21% on 4 values (mark 20%) and 44% on 1 change with doping, which misses; doped tetragonal and cubic films' static permittivity, 41% on 6 values (mark 25%), which misses; yttria-stabilised zirconia's optical permittivity, 9% on 1 value (mark 10%).", "For HfO2 and its alloys alone, the sizes were off by these amounts: static permittivity −31 to +145% (8 values).", "For ZrO2 and its alloys alone, the sizes were off by these amounts: static permittivity −11 to +27% (6 values); optical permittivity +9% (1 value).", "Laboratories differ by up to about half on these permittivities. Stiffnesses, piezoelectric constants, strained films and uncompensated vacancies weren't checked against measurements.", "Against denser k-meshes, in one or two doped cells, the semilocal permittivities, stiffnesses and e33 moved by 0.2% at most, and the shears' e by under 2%, but the one k-point splits tetragonal HfO2's two equal principal values by up to 6%.", "In 16 polar cells VASP, along our DFT code's patterns of shifts, differed on average by 2.9% in the ions' part of ε33, 3.7% in e33 and 0.6% in C33.", "In 3 doped hafnias, the standard deviation between two or three quasi-random arrangements was 0 to 2% in the monoclinic phase's mean static permittivity, 1 to 5% in the polar one's, 18 to 39% in the tetragonal one's and 7 to 43% in e33.", "In 5 doped zirconias, the standard deviation between two or three quasi-random arrangements was 0 to 1% in the monoclinic phase's mean static permittivity, 1 to 10% in the polar one's, 2 to 7% in the tetragonal one's and 3 to 32% in e33."], "doubts": ["Some of these results are doubtful; see the notes after them."], "phases": {"polar orthorhombic (Pca2₁)": {"mean_static_permittivity": {"r²SCAN+rVV10": 25.8, "r²SCAN": 25.8, "PBEsol": 26.6, "LDA": 24.6, "HSE06": 24.8}, "static_permittivity_11_22_33": {"r²SCAN+rVV10": [21.4, 29.1, 26.9], "r²SCAN": [21.1, 28.5, 27.9], "PBEsol": [22.2, 29.6, 27.9], "LDA": [20.8, 26.9, 26.1], "HSE06": [20.4, 27.1, 26.9]}, "mean_optical_permittivity": {"r²SCAN+rVV10": 4.94, "r²SCAN": 4.91, "PBEsol": 5.38, "LDA": 5.38, "HSE06": 4.58}, "e33_C_per_m2": {"r²SCAN+rVV10": -1.72, "r²SCAN": -1.64, "PBEsol": -1.61, "LDA": -1.79, "HSE06": -1.6}, "e31_C_per_m2": {"r²SCAN+rVV10": -1.94, "r²SCAN": -2.22, "PBEsol": -1.85, "LDA": -1.5, "HSE06": -2.31}, "e32_C_per_m2": {"r²SCAN+rVV10": -1.79, "r²SCAN": -1.79, "PBEsol": -1.72, "LDA": -1.71, "HSE06": -1.72}, "e15_C_per_m2": {"r²SCAN+rVV10": -0.39, "r²SCAN": -0.47, "PBEsol": -0.37, "LDA": -0.27, "HSE06": -0.51}, "e24_C_per_m2": {"r²SCAN+rVV10": 1.26, "r²SCAN": 0.88, "PBEsol": 0.98, "LDA": 0.9, "HSE06": 0.74}, "d33_pm_per_V": {"r²SCAN+rVV10": -2.8, "r²SCAN": -2.3, "PBEsol": -2.4, "LDA": -3.2, "HSE06": -2.2}, "d31_pm_per_V": {"r²SCAN+rVV10": -4.3, "r²SCAN": -5.7, "PBEsol": -3.9, "LDA": -2.0, "HSE06": -6.4}, "d32_pm_per_V": {"r²SCAN+rVV10": -3.2, "r²SCAN": -2.4, "PBEsol": -2.5, "LDA": -2.6, "HSE06": -1.9}, "d15_pm_per_V": {"r²SCAN+rVV10": -5.1, "r²SCAN": -7.1, "PBEsol": -5.1, "LDA": -3.2, "HSE06": -8.1}, "d24_pm_per_V": {"r²SCAN+rVV10": 20.3, "r²SCAN": 11.3, "PBEsol": 13.2, "LDA": 10.9, "HSE06": 8.9}, "d33f_pm_per_V": {"r²SCAN+rVV10": -4.62, "r²SCAN": -4.36, "PBEsol": -4.37, "LDA": -4.67, "HSE06": -4.13}, "C11_C22_C33_GPa": {"r²SCAN+rVV10": [332, 356, 374], "r²SCAN": [313, 375, 380], "PBEsol": [331, 367, 368], "LDA": [373, 389, 382], "HSE06": [306, 388, 391]}, "C23_C13_C12_GPa": {"r²SCAN+rVV10": [116, 96, 115], "r²SCAN": [125, 92, 117], "PBEsol": [128, 105, 128], "LDA": [137, 124, 151], "HSE06": [129, 87, 116]}, "C44_C55_C66_GPa": {"r²SCAN+rVV10": [74, 76, 106], "r²SCAN": [79, 67, 107], "PBEsol": [76, 72, 107], "LDA": [83, 83, 121], "HSE06": [83, 64, 108]}, "Hill_bulk_and_shear_moduli_GPa": {"r²SCAN+rVV10": [186, 96], "r²SCAN": [191, 96], "PBEsol": [197, 95], "LDA": [218, 104], "HSE06": [191, 97]}, "gap_eV": {"r²SCAN+rVV10": 4.43, "r²SCAN": 4.45, "PBEsol": 3.87, "LDA": 3.87, "HSE06": 5.62}, "lattice_constants_A": {"r²SCAN+rVV10": [5.275, 5.036, 5.061], "r²SCAN": [5.294, 5.049, 5.075], "PBEsol": [5.261, 5.027, 5.051], "LDA": [5.213, 4.991, 5.012], "HSE06": [5.282, 5.038, 5.065]}, "what_explains_them_in_r²SCAN+rVV10": {"volume_per_cation_site_A3": 33.61, "density_g_per_cm3": 6.934, "by_element": {"Si": {"coordination": 5.0, "bond_A": 1.802, "bader_charge_e": 3.28, "mean_born_charge_e": 4.4, "shift_against_O_pm_per_MV_per_cm": 0.33, "shift_against_O_pm_per_percent_of_strain": 1.87}, "Zr": {"coordination": 6.6, "bond_A": 2.14, "bader_charge_e": 2.69, "mean_born_charge_e": 5.34, "shift_against_O_pm_per_MV_per_cm": 0.94, "shift_against_O_pm_per_percent_of_strain": -1.35}, "Hf": {"coordination": 6.6, "bond_A": 2.122, "bader_charge_e": 2.73, "mean_born_charge_e": 5.27, "shift_against_O_pm_per_MV_per_cm": 0.85, "shift_against_O_pm_per_percent_of_strain": -1.17}, "O": {"coordination": 3.3, "bond_A": 2.116, "bader_charge_e": -1.36, "mean_born_charge_e": -2.65}}, "largest_shear_stress_that_the_held_shape_leaves_GPa": 1.1, "anions'_mean_polar_shift_A": 0.259, "effective_polar_frequency_per_cm": 295, "ions'_part_of_the_permittivity_33": {"linear": 22.0, "between fields of ±1 MV/cm": 22.0}, "with_the_ions_clamped": {"e33_C_per_m2": 0.62, "C33_GPa": 438}, "ions'_part_of_e33_C_per_m2": {"linear": -2.34, "between strains of ±0.5%": -2.34}}}, "tetragonal (P4₂/nmc)": {"mean_static_permittivity": {"r²SCAN+rVV10": 46.6, "r²SCAN": 43.6, "PBEsol": 47.9, "LDA": 35.9, "HSE06": 51.2}, "static_permittivity's_principal_values": {"r²SCAN+rVV10": [19.4, 60.0, 60.4], "r²SCAN": [18.6, 49.1, 63.1], "PBEsol": [21.1, 61.1, 61.5], "LDA": [23.0, 42.0, 42.8], "HSE06": [19.6, 66.5, 67.7]}, "mean_optical_permittivity": {"r²SCAN+rVV10": 4.98, "r²SCAN": 4.92, "PBEsol": 5.44, "LDA": 5.46, "HSE06": 4.63}, "Hill_bulk_and_shear_moduli_GPa": {"r²SCAN+rVV10": [188, 55]}, "gap_eV": {"r²SCAN+rVV10": 4.65, "r²SCAN": 4.66, "PBEsol": 4.08, "LDA": 4.07, "HSE06": 5.84}, "lattice_constants_A": {"r²SCAN+rVV10": [5.19, 5.066, 5.066], "r²SCAN": [5.237, 5.083, 5.08], "PBEsol": [5.167, 5.057, 5.056], "LDA": [5.086, 5.023, 5.022], "HSE06": [5.197, 5.063, 5.063]}, "share_of_Hf_and_Zr_with_eight_bonds_of_those_that_vacancies_allow": {"r²SCAN+rVV10": 1.0, "r²SCAN": 0.71, "PBEsol": 1.0, "LDA": 1.0, "HSE06": 1.0}, "what_explains_them_in_r²SCAN+rVV10": {"volume_per_cation_site_A3": 33.3, "density_g_per_cm3": 6.999, "by_element": {"Si": {"coordination": 4.0, "bond_A": 1.677, "bader_charge_e": 3.3, "mean_born_charge_e": 3.8, "shift_against_O_pm_per_MV_per_cm": 0.11}, "Zr": {"coordination": 6.6, "bond_A": 2.147, "bader_charge_e": 2.7, "mean_born_charge_e": 5.41, "shift_against_O_pm_per_MV_per_cm": 2.16}, "Hf": {"coordination": 6.6, "bond_A": 2.14, "bader_charge_e": 2.74, "mean_born_charge_e": 5.35, "shift_against_O_pm_per_MV_per_cm": 2.65}, "O": {"coordination": 3.2, "bond_A": 2.115, "bader_charge_e": -1.36, "mean_born_charge_e": -2.67}}, "anions'_mean_tetragonal_shift_along_a_b_c_A": [0.27, 0.05, 0.05], "effective_polar_frequency_per_cm": 210, "ions'_part_of_the_permittivity_33": {"linear": 55.2, "between fields of ±1 MV/cm": 55.2}}}, "monoclinic (P2₁/c)": {"mean_static_permittivity": {"r²SCAN+rVV10": 18.6, "r²SCAN": 19.0, "PBEsol": 19.5, "LDA": 18.6, "HSE06": 18.4}, "static_permittivity's_principal_values": {"r²SCAN+rVV10": [15.6, 19.2, 21.1], "r²SCAN": [16.0, 19.6, 21.5], "PBEsol": [16.4, 20.1, 22.1], "LDA": [15.5, 19.1, 21.0], "HSE06": [15.6, 18.8, 20.6]}, "mean_optical_permittivity": {"r²SCAN+rVV10": 4.75, "r²SCAN": 4.72, "PBEsol": 5.16, "LDA": 5.16, "HSE06": 4.41}, "Hill_bulk_and_shear_moduli_GPa": {"r²SCAN+rVV10": [202, 89]}, "gap_eV": {"r²SCAN+rVV10": 4.18, "r²SCAN": 4.22, "PBEsol": 3.63, "LDA": 3.61, "HSE06": 5.37}, "lattice_constants_A": {"r²SCAN+rVV10": [5.328, 5.143, 5.178], "r²SCAN": [5.35, 5.161, 5.18], "PBEsol": [5.316, 5.135, 5.173], "LDA": [5.264, 5.091, 5.141], "HSE06": [5.338, 5.158, 5.164]}, "what_explains_them_in_r²SCAN+rVV10": {"angles_deg": [90.0, 90.0, 99.7], "volume_per_cation_site_A3": 34.96, "density_g_per_cm3": 6.666, "by_element": {"Si": {"coordination": 4.0, "bond_A": 1.671, "bader_charge_e": 3.29, "mean_born_charge_e": 3.91, "shift_against_O_pm_per_MV_per_cm": 0.22}, "Zr": {"coordination": 6.6, "bond_A": 2.136, "bader_charge_e": 2.68, "mean_born_charge_e": 5.26, "shift_against_O_pm_per_MV_per_cm": 0.54}, "Hf": {"coordination": 6.6, "bond_A": 2.125, "bader_charge_e": 2.73, "mean_born_charge_e": 5.22, "shift_against_O_pm_per_MV_per_cm": 0.56}, "O": {"coordination": 3.3, "bond_A": 2.107, "bader_charge_e": -1.36, "mean_born_charge_e": -2.6}}, "largest_shear_stress_that_the_held_shape_leaves_GPa": 1.6, "effective_polar_frequency_per_cm": 353, "ions'_part_of_the_permittivity_33": {"linear": 14.4, "between fields of ±1 MV/cm": 14.5}}}}, "changes": {"from": "Hf0.25Zr0.75O2, stress-free", "the polar phase's mean static permittivity": {"r²SCAN+rVV10": 1.9, "r²SCAN": 1.1, "PBEsol": 1.3, "LDA": 1.0, "HSE06": 1.1, "methods_agree_on_the_sign": "yes"}, "the polar phase's e33, in C/m²": {"r²SCAN+rVV10": -0.13, "r²SCAN": -0.21, "PBEsol": -0.11, "LDA": -0.1, "HSE06": -0.22, "methods_agree_on_the_sign": "yes"}, "the polar phase's d33 with its plane clamped, in pm/V": {"r²SCAN+rVV10": -0.47, "r²SCAN": -0.67, "PBEsol": -0.32, "LDA": -0.22, "HSE06": -0.7, "methods_agree_on_the_sign": "yes"}, "the tetragonal phase's mean static permittivity": {"r²SCAN+rVV10": -6.9, "r²SCAN": -21.6, "PBEsol": -8.7, "LDA": -6.9, "HSE06": -5.7, "methods_agree_on_the_sign": "yes"}, "the monoclinic phase's mean static permittivity": {"r²SCAN+rVV10": -0.5, "r²SCAN": -0.5, "PBEsol": -0.5, "LDA": -0.4, "HSE06": -0.3, "methods_agree_on_the_sign": "yes"}}, "r²SCAN+rVV10_structure_of_the_polar_phase": {"cell_A": [[10.549, 0.0, 0.0], [0.0, 10.073, 0.0], [0.0, 0.0, 10.122]], "fractional_positions": {"Si": "0.9703 0.0087 0.9899", "Zr": "0.9842 0.9902 0.5031; 0.0109 0.7667 0.7635; 0.9853 0.4906 0.0012; 0.9880 0.4963 0.4973; 0.0126 0.2571 0.7495; 0.0157 0.2515 0.2486; 0.7613 0.9919 0.7511; 0.7739 0.9929 0.2420; 0.7341 0.7513 0.9924; 0.7350 0.7588 0.4983; 0.7654 0.4910 0.7470; 0.7682 0.4907 0.2526; 0.7346 0.2598 0.9992; 0.4885 0.9908 0.0004; 0.4866 0.9889 0.5003; 0.4839 0.4921 0.4993; 0.5140 0.2598 0.7488; 0.5174 0.2579 0.2515; 0.2648 0.9948 0.7531; 0.2313 0.7585 0.5064; 0.2618 0.4941 0.7521; 0.2635 0.4902 0.2502; 0.2342 0.2492 0.9984; 0.2343 0.2573 0.5002", "Hf": "0.0220 0.7632 0.2467; 0.7362 0.2583 0.4991; 0.5111 0.7567 0.7487; 0.5198 0.7556 0.2499; 0.4823 0.4891 0.0018; 0.2721 0.9890 0.2540; 0.2369 0.7576 0.0038", "O": "0.8573 0.8609 0.8752; 0.8825 0.8556 0.6245; 0.8667 0.8525 0.3658; 0.9231 0.8880 0.1130; 0.9269 0.5961 0.8275; 0.8160 0.5899 0.5684; 0.9344 0.5918 0.3195; 0.8208 0.5955 0.0769; 0.8636 0.3565 0.8722; 0.8857 0.3577 0.6225; 0.8668 0.3541 0.3739; 0.8855 0.3535 0.1228; 0.9366 0.0873 0.8366; 0.8198 0.0950 0.5789; 0.9333 0.0912 0.3277; 0.8252 0.0881 0.0563; 0.6089 0.8907 0.8717; 0.6335 0.8931 0.6243; 0.6174 0.8933 0.3721; 0.6495 0.8852 0.1222; 0.6784 0.6579 0.8169; 0.5653 0.6602 0.5712; 0.6817 0.6555 0.3233; 0.5674 0.6550 0.0704; 0.6130 0.3943 0.8748; 0.6352 0.3924 0.6236; 0.6166 0.3913 0.3760; 0.6353 0.3944 0.1244; 0.6816 0.1598 0.8211; 0.5689 0.1589 0.5691; 0.6897 0.1584 0.3190; 0.5736 0.1545 0.0754; 0.3591 0.8580 0.8762; 0.3831 0.8563 0.6274; 0.3676 0.8518 0.3764; 0.4002 0.8570 0.1247; 0.4294 0.5923 0.8245; 0.3174 0.5915 0.5745; 0.4327 0.5892 0.3192; 0.3172 0.5890 0.0728; 0.3620 0.3569 0.8763; 0.3838 0.3573 0.6254; 0.3648 0.3559 0.3751; 0.3867 0.3529 0.1247; 0.4323 0.0934 0.8239; 0.3179 0.0894 0.5722; 0.4372 0.0898 0.3227; 0.3191 0.0875 0.0738; 0.0929 0.9056 0.9071; 0.1313 0.8949 0.6388; 0.1165 0.8939 0.3841; 0.1646 0.8663 0.1485; 0.1785 0.6663 0.8249; 0.0655 0.6603 0.5807; 0.1794 0.6521 0.3328; 0.0712 0.6511 0.0767; 0.1117 0.3945 0.8727; 0.1349 0.3931 0.6238; 0.1143 0.3886 0.3726; 0.1353 0.3794 0.1221; 0.1835 0.1634 0.8167; 0.0676 0.1570 0.5730; 0.1839 0.1556 0.3196; 0.0615 0.1293 0.0640"}}, "notes_on_the_results": {"doubts": ["In r²SCAN the tetragonal cell has distorted with the cell's own period, and only 71% of the Hf and Zr that could have eight bonds keep them. That can halve its permittivity. The other methods are in a less distorted form."]}, "run_times": ["one phase's search with PET-MAD, and its r²SCAN+rVV10 relaxations in our DFT code, 6 runs (96 atoms): 211 to 535 s each on 8 vCPUs (AMD EPYC).", "r²SCAN+rVV10 relaxations and responses to fields and strains, for 3 phases, in our DFT code (96 atoms): 3,687 s on 16 vCPUs (AMD EPYC).", "the phases relaxed again in r²SCAN, in our DFT code, with steps from PET-MAD (96 atoms): 234 s on 8 vCPUs (Intel Xeon).", "r²SCAN relaxations and responses to fields and strains, for 3 phases, in our DFT code (96 atoms): 1,863 s on 16 vCPUs (AMD EPYC).", "the phases relaxed again in PBEsol, in our DFT code, with steps from PET-MAD (96 atoms): 158 s on 8 vCPUs (Intel Xeon).", "PBEsol relaxations and responses to fields and strains, for 3 phases, in our DFT code (96 atoms): 5,121 s on 16 vCPUs (Intel Xeon).", "the phases relaxed again in LDA, in our DFT code, with steps from PET-MAD (96 atoms): 160 s on 8 vCPUs (AMD EPYC).", "LDA relaxations and responses to fields and strains, for 3 phases, in our DFT code (96 atoms): 1,258 s on 16 vCPUs (Intel Xeon).", "HSE06 relaxations and responses to fields and strains, for 3 phases, in our DFT code (96 atoms): 416 s on one H100."]}